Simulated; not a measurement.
{"formula": "Tl3Cu3Ta2S8", "space_group": "C2", "property": "point defect", "of": {"defect": "Pb on Tl's site", "site": ["Tl", "4c", 0.1785, 0.5091, 0.2071]}, "method": {"name": "HSE06 supercell at one k-point, with the atoms held where r²SCAN+rVV10 left them after a search in PBEsol, and corrected for its size", "program": "VASP 6.6.1, with our DFT code for the band gap and the permittivities, and pydefect 0.10.1 for the correction"}, "notes": ["Charges from +1 to −3 were calculated, in a supercell of 64 atoms whose images lie 11.7 Å apart. There, at one mean-value k-point, away from Γ, VASP relaxed 21 defect structures with PBEsol, and then, with r²SCAN+rVV10, the best at each charge that the defect held. A relaxation stops, often at its first step in the second functional, once it is predicted to gain under 4 meV more in the first or 8 meV in the second, and that gain is counted. One that runs out of steps may have up to 50 meV left. The size correction (after Kumagai and Oba) uses a static permittivity of 13.4 to 18.8 by axis. Of two sites it is on the one that is lowest at a charge of +1, by 0.19 eV in PBEsol. Its other charges were started only there, and on another site its levels may differ.", "Spin–orbit coupling is left out, and could move a level in the 6p shell of Pb by half an eV or more, though hardly one in its 6s shell.", "Only the nearest neighbours are listed, so longer bonds may be left out.", "The remaining notes are on the crystal's structure and ground state.", "r²SCAN+rVV10 puts Cu's and Ag's filled d levels too high, so such a compound's gap is typically 0.6 to 1.1 eV too narrow, and can close.", "With spin–orbit coupling a gap in r²SCAN+rVV10 is usually too narrow, so it needn't be nearer the real one than the gap without."], "caution": "Some of these results are doubtful; see the notes after them.", "structure": {"cell": {"a": 19.234, "b": 5.514, "c": 7.237, "beta": 96.31}, "sites": [["Tl", "2a", 0, 0, 0], ["Tl", "4c", 0.1785, 0.5091, 0.2071], ["Cu", "2b", 0, 0.747, 0.5], ["Cu", "4c", 0.1263, 0.2452, 0.6808], ["Ta", "4c", 0.1317, 0.7449, 0.6911], ["S", "4c", 0.0383, 0.5094, 0.7564], ["S", "4c", 0.0945, 0.9798, 0.436], ["S", "4c", 0.1663, 1.0016, 0.9319], ["S", "4c", 0.2191, 0.4918, 0.6293]], "relaxed_in": "r²SCAN+rVV10", "starting_structure": "a calculated one from the Materials Project"}, "values": {"host_band_gap_eV": 2.62, "stable_charges": [1, 0, -1], "transition_levels": [{"charges": "+1/0", "above_valence_band_eV": 2.17, "below_conduction_band_eV": 0.45}, {"charges": "0/-1", "above_valence_band_eV": 2.24, "below_conduction_band_eV": 0.37}]}, "ground_state": {"method": "r²SCAN+rVV10", "program": "our DFT code", "energy_above_hull_meV_per_atom": 0, "magnetic_order": "none"}, "notes_on_the_results": {"notes": ["VASP then ran HSE06 on six of the defect's structures and on the perfect cell, with the atoms held. Those are the states that were stable in r²SCAN or might become so, and the hybrid hasn't tested any other charge. The valence-band top is the perfect cell's highest level, moved by r²SCAN's step from its k-point to the true top, and the gap of 2.6 eV is HSE06's by our DFT code. These values leave out spin–orbit coupling, which narrows the ground state's gap by 0.22 eV.", "As the Fermi level rises through the gap, the defect's charge goes from +1 to 0, then −1. (+1/0) lies 2.17 eV above the valence-band top and 0.45 eV below the conduction-band bottom. (0/−1) lies 2.24 eV above the valence-band top and 0.37 eV below the conduction-band bottom.", "Counting from the valence-band top, the study from r²SCAN+rVV10's energies, in the same gap, has (+1/0) at 2.07 eV; (0/−1) at 2.21 eV. That study's energy at a charge of 0 isn't plain r²SCAN's, whose self-interaction tends to spread a carrier. The trapped electron's energy is taken from its orbital, as calculated in the same structure without that carrier. Not all of that study's levels are settled.", "At a charge of +1, it has 5 S at 2.80 to 3.18 Å, where Tl had 7 S at 3.07 to 3.59 Å (of which 2 S are now 3.93 to 3.99 Å away), and lies 0.7 Å off the site. At a charge of 0, with one unpaired electron and 58% of the atoms' spin on one Pb and one Ta, it has 5 S at 2.84 to 3.58 Å, 1 Ta at 3.16 Å and 1 Cu at 3.33 Å, where Tl had 7 S at 3.07 to 3.59 Å (of which 2 S are now 3.59 to 3.93 Å away), and lies 0.7 Å off the site. At a charge of −1, it has 5 S at 2.90 to 3.54 Å, 1 Ta at 3.01 Å and 1 Cu at 3.28 Å, where Tl had 7 S at 3.07 to 3.59 Å (of which 2 S are now 3.64 to 4.07 Å away), and lies 0.8 Å off the site.", "With self-interaction taken out, the study in r²SCAN traps an electron 0.55 eV from the conduction-band bottom, at a charge of 0. Methods can differ by half an eV or more on such a carrier, even on one structure.", "The charge 0 is stable by only 0.04 eV, which is within this method's error, so it may not be stable at all. In such a compound of Tl, HSE06's gap may be too wide as well as too narrow, and the levels' depths err with it."], "on_the_method": {"known_error": "Twenty donors' levels were 0.13 eV from measured ones on average, but the eight deeper than 0.1 eV were 0.3 off and the worst 1.2."}}, "run_times": {"this_property": ["Our DFT code, r²SCAN single point (16 atoms, 30 k-points): 19 s on 4 vCPUs (AMD EPYC).", "Our DFT code, r²SCAN single point (16 atoms, 135 k-points): 12 s on 16 vCPUs (AMD EPYC).", "Our DFT code, r²SCAN single point with band energies, 2 runs (16 atoms, 30 k-points): 11 s (bands at 27 k-points) and 27 s (bands at 79 k-points) on 16 vCPUs (AMD EPYC).", "Our DFT code, HSE06 single point with band energies (16 atoms, 30 k-points, bands at 2 k-points): 3.1 min on 16 vCPUs (Intel Xeon).", "Our DFT code, r²SCAN single point with band energies (16 atoms, 48 k-points, bands at 4 k-points): 36 s on 4 vCPUs (Intel Xeon).", "Our DFT code, r²SCAN DFPT Γ-point phonons, permittivity and Born charges with their ground state (16 atoms, 48 k-points, further k-points of its own for the field's response): 2.4 min on 16 vCPUs (Intel Xeon).", "Our DFT code, r²SCAN DFPT Γ-point phonons with their ground state (16 atoms, 162 k-points): 4.1 min on 16 vCPUs (Intel Xeon).", "pydefect, finite-size charge corrections, 34 runs: 2 to 5 s each on 4 vCPUs, summing to 1.7 min.", "Its runs, timed or not, include those on the perfect crystal, and the semilocal search for the defect's structures."]}}